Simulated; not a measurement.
{"formula": "C9H6N3O7Tb", "space_group": "P-1", "property": "band gap", "method": {"name": "HSE06, without phonons or spin–orbit coupling", "program": "our DFT code", "known_error": "In our tests on six semiconductors with 4f electrons in the core, HSE06's gap was narrower than the measured one, mostly an edge of absorption, by 0.35 eV on average and by up to 0.6."}, "notes": ["Real 4f levels can lie within the gap, and absorb light below it.", "Coordinates of k are in the reciprocal axes of the conventional cell.", "The remaining notes are on the crystal's structure and ground state.", "Tb is calculated as trivalent, with its 4f electrons held in the core, so their moment and levels are left out. Its PAW file is pslibrary's, regenerated with an added f projector that was set by agreement with VASP."], "structure": {"cell": {"a": 7.009, "b": 7.76, "c": 10.14, "alpha": 92.12, "beta": 101.21, "gamma": 102.65}, "sites": [["Tb", "2i", 0.2145, 0.2069, 0.0776], ["C", "2i", 0.0549, 0.88, 0.2362], ["C", "2i", 0.0913, 0.5503, 0.9733], ["C", "2i", 0.1511, 0.752, 0.4905], ["C", "2i", 0.167, 0.0034, 0.35], ["C", "2i", 0.2112, 0.9411, 0.4773], ["C", "2i", 0.3051, 0.063, 0.588], ["C", "2i", 0.3125, 0.2901, 0.4347], ["C", "2i", 0.353, 0.2406, 0.5667], ["C", "2i", 0.4985, 0.0482, 0.9347], ["O", "2i", 0.008, 0.9407, 0.1193], ["O", "2i", 0.0716, 0.6833, 0.9107], ["O", "2i", 0.1841, 0.6807, 0.5989], ["O", "2i", 0.2459, 0.4896, 0.9978], ["O", "2i", 0.4058, 0.1694, 0.9209], ["O", "2i", 0.4119, 0.0043, 0.1488], ["O", "2i", 0.4719, 0.6094, 0.8071], ["N", "2i", -0.0003, 0.7109, 0.2504], ["N", "2i", 0.052, 0.6542, 0.3745], ["N", "2i", 0.2225, 0.1758, 0.3282], ["H", "2i", -0.0139, 0.523, 0.3805], ["H", "2i", 0.339, 0.0183, 0.6877], ["H", "2i", 0.3536, 0.4279, 0.4136], ["H", "2i", 0.3783, 0.6591, 0.7439], ["H", "2i", 0.3953, 0.5547, 0.8726], ["H", "2i", 0.4194, 0.3396, 0.651]], "relaxed_in": "r²SCAN+rVV10", "starting_structure": "a measured one from the Crystallography Open Database"}, "values": {"band_gap_eV": 3.25, "gap_type": "indirect, but nearly direct", "valence_top_at": "zone-boundary point k = (0, 0.5, 0)", "conduction_bottom_at": "Γ", "least_direct_gap_eV": 3.27, "least_direct_gap_at": "Γ"}, "ground_state": {"method": "r²SCAN+rVV10", "program": "our DFT code", "energy_above_hull_meV_per_atom": 175, "band_gap_eV": 2.39, "magnetic_order_without_4f_moments": "none"}, "notes_on_the_results": {"notes": ["The remaining notes are on the crystal's structure and ground state.", "Tb's filled 4f level can really lie above the anions' bands, and narrow the gap greatly. Tb₂O₃'s measured optical gap is 3.8 eV (quoted by Gillen et al., arXiv:1208.0503), while in our test HSE06 gave 5.1 with Tb's 4f shell frozen."]}, "run_times": {"this_property": ["Our DFT code, HSE06 single point with band energies (52 atoms, 24 k-points, bands at 4 k-points): 6.1 min on 32 vCPUs (AMD EPYC)."]}}